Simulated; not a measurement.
{"formula": "RbICl2", "space_group": "R-3m", "property": "band gap", "method": {"name": "HSE06, without phonons or spin–orbit coupling, but for the values that name the coupling", "program": "dft", "known_error": "In our tests on 150 semiconductors to which it gave 1 to 4 eV, HSE06 missed the measured gap by 0.3 eV on average, and was up to about 1 eV too narrow in ionic ones."}, "notes": ["HSE06's band edges were sought on its k-mesh, at points where the ground state's bands lie at or near their edges, and where its own levels pointed to a narrower gap. So a place that symmetry doesn't fix is usually taken from those bands, and is only rough.", "The change that spin–orbit coupling makes to the gap is from HSE06 made self-consistent with it.", "In our tests on 16 gaps under 4 eV, HSE06 with the coupling was 0.2 eV narrower than measured on average, and it can be 1 eV narrower in an ionic crystal.", "Coordinates of k are in the reciprocal axes of the conventional cell."], "caution": "The crystal's structure or ground state is in some doubt; see the notes after the results.", "values": {"band_gap_eV": 3.11, "gap_type": "indirect", "valence_top_at": "zone-boundary point k = (0, 0.5, 1)", "conduction_bottom_at": "near k = (0, 0, 0.66)", "least_direct_gap_eV": 3.49, "least_direct_gap_at": "zone-boundary point k = (0, 0.5, 1)", "band_gap_with_spin_orbit_eV": 3.03, "least_direct_gap_with_spin_orbit_eV": 3.37}, "structure": {"cell": {"a": 6.034, "c": 12.198}, "sites": [["Rb", "3a", 0, 0, 0], ["I", "3b", 0, 0, 0.5], ["Cl", "6c", 0, 0, 0.2907]], "relaxed_in": "r²SCAN+rVV10", "starting_structure": "a calculated one from the Alexandria database"}, "ground_state": {"method": "r²SCAN+rVV10", "program": "dft", "energy_above_hull_meV_per_atom": 22, "band_gap_eV": 2.3, "band_gap_with_spin_orbit_eV": 2.24, "magnetic_order": "none"}, "notes_on_the_results": {"notes": ["The remaining notes are on the crystal's structure and ground state.", "The crystal lies 22 meV per atom above another structure of this formula, one from our own calculations in space group Pnma."]}, "run_times": {"this_property": ["HSE06 single point with band energies, 2 runs (4 atoms, bands at 3 k-points): 13 s (3×3×3 k-mesh) and 15 s (80 k-points) on 16 vCPUs (Intel Xeon).", "HSE06+SOC single point with band energies (4 atoms, 3×3×3 k-mesh, bands at 3 k-points): 17 s on 16 vCPUs (AMD EPYC).", "Together these used 12 vCPU-minutes."]}}